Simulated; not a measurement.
{"subject": "Diffusion of one Au adatom on Ta(110) under 3% of biaxial tension", "series": ["Adatoms on Ta(110) under 3% of biaxial tension, in which the adatom changes", "Au adatoms on Ta(110), under strain, in which the biaxial strain changes"], "substrate": "The cell has Ta₆₄ and one adatom, in 11.75 × 11.75 Å at 109°, and is 22.5 Å high. It was cut from the bcc crystal (a = 3.294 Å in r²SCAN+rVV10), with close-packed rows along x, and its lowest 32 atoms are held. The clean slab was relaxed in each semilocal method, also from one random shake, which found nothing lower by over 0.02 eV. No other reconstruction was tried, whatever the real face does.", "method": {"r²SCAN+rVV10": "Plane-wave PAW in the DFT code, with a cutoff of 450 eV (the middle of a smooth one), 3 × 3 k-points centred on Γ, Gaussian smearing of 0.15 eV extrapolated to zero, and a dipole correction. Sites and saddles were run without spin, unless a test of each found a lower magnetic state. Each site and saddle is converged to 0.03 eV/Å on DFT's own forces, and each saddle's DFT curvature along its path is negative or nearly zero, unless a doubt says otherwise. Forces had an SCF tolerance of 1e-6 eV an atom, which is looser than the default. Each energy had the default, and the program's search for lower electronic states.", "PBEsol": "Converged in the same way at its own lattice constant (-0.4%), with a cutoff of 420 eV. Its points began at r²SCAN+rVV10's, and it had no search of its own for other sites or paths.", "RPBE": "Converged in the same way at its own lattice constant (+1.4%), with a cutoff of 420 eV. Its points began at r²SCAN+rVV10's, and it had no search of its own for other sites or paths.", "search": "The learned potential PET-MAD-S v1.6.0 and then PET-OMAD-S v1.0.0, corrected to this case's 10 r²SCAN+rVV10 points, proposed the structures. From 7 unlike places it found 1 site and traced 2 paths between sites, and 2 exchanges with one surface atom, of which DFT followed the lowest if it came within about 0.6 eV of the hops. Every energy here is DFT's, but which sites a saddle joins, and the stability of each point in other directions, rest on that corrected potential. An exchange that DFT didn't follow can still end far below the adatom's lowest site.", "left_out": "The energies have no zero-point or thermal part, and no spin–orbit coupling. The cell is neutral, and the surface has no defects but those named."}, "known_errors": ["No measurement on a strained, capped, alloyed or partly covered metal was compared. Against 87 measured barriers on flat faces, mostly of metals, r²SCAN+rVV10's median error is 26% (0.08 eV), more often too high than too low, which misses our mark of 20%. Between cases that share an adatom or a substrate and differ by over 0.1 eV, it has the right order in 169 of 186 pairs, with a mean error of 47% of the mean difference. The measurements have errors too, and those of different laboratories sometimes differ severalfold. On the 67 that all three have, the median errors are 25% in r²SCAN+rVV10, 26% in PBEsol and 19% in RPBE.", "Against 26 measured adsorption energies of metal atoms, nearly all on metals, r²SCAN+rVV10's median error is 26% (0.53 eV; always guessing the measured median gives 15%), and it binds too strongly in 21. That misses our mark of 10%.", "A harder search from other starts, begun on another potential, was made for 24 random cases of this sort. It changed none of 31 barriers by over 0.03 eV, and 2 more had a value in only one of the searches. Rearranged structures are only met by chance, and it met one over 0.1 eV below the usual search's lowest in 1 of those cases. In one its lowest site was 1.6 eV (20%) higher.", "In 15 random cases on flat metals, two more layers with a finer k-mesh and more vacuum changed barriers by a mean of 0.01 eV (2% of their mean size) and at most 0.03 eV, and adsorption energies by a mean of 0.04 eV (1% or less of their mean size) and at most 0.14 eV. In 1 case the larger cell gave no barrier. In one more the two cells' lowest sites were unlike structures, 2.8 eV apart.", "In 11 random cases on flat metals, a wider cell changed barriers by a mean of 0.01 eV (3% of their mean size) and at most 0.07 eV, and adsorption energies by a mean of 0.04 eV (1% of their mean size) and at most 0.11 eV. In one more the two cells' lowest sites were unlike structures, 1.1 eV apart."], "meanings": "An adsorption energy is from the clean slab and the free atom, and is negative where the atom binds. A barrier for hopping is the highest saddle on the lowest route that was found from the adatom's lowest site to a copy of it, less that site's energy. A structure counts as rearranged, and not as a site, if an atom of the slab has left its place, or if the adatom lies over 2 Å below where it would touch the slab from above (by covalent radii).", "doubts": ["Some of these results are doubtful; see the notes after them."], "energies_eV": {"barrier for hopping, in the easiest direction": {"r²SCAN+rVV10": 0.411, "PBEsol": 0.414, "RPBE": 0.328}, "adsorption energy": {"r²SCAN+rVV10": -4.763, "PBEsol": -4.612, "RPBE": -3.679}}, "agreement_between_methods": ["The barrier for hopping spans 0.086 eV among these 3 methods, or 22% of their mean size.", "The adsorption energy spans 1.084 eV among these 3 methods, or 25% of their mean size.", "They agree on the sign of each energy that more than one of them gives."], "rates_per_second": {"about": "At 25, 100, 250 and 400 °C, for crossing one copy of that saddle from the site that its barrier counts from, by transition-state theory with no tunnelling or recrossing. Every method takes r²SCAN+rVV10's prefactors, which treat the adatom alone, on a held slab, as a quantum harmonic oscillator. The prefactors haven't been checked against measurements, and an error of 0.1 eV in a barrier changes a rate 49-fold at 25 °C and 5.6-fold at 400 °C.", "hopping, in the easiest direction": {"prefactor": "6.4e11, 6.4e11, 6.4e11, 6.4e11 (from vibrations of 0.7, 2.3 and 3.4 THz at the site, and 2.2 and 3.5 THz across the saddle)", "r²SCAN+rVV10": "7.3e4, 1.8e6, 7.1e7, 5.4e8", "PBEsol": "6.5e4, 1.7e6, 6.6e7, 5.1e8", "RPBE": "1.8e6, 2.4e7, 4.5e8, 2.3e9", "fastest_over_slowest": "28, 15, 6.7, 4.4"}}, "routes_in_r²SCAN+rVV10": {"barrier for hopping, in the easiest direction": "Routes of this height span the whole plane. On the corrected potential one of them has 1 move, of 2.9 Å, and advances by (-2.9, 0.0) Å."}, "sites_and_saddles_in_r²SCAN+rVV10": {"lowest site": {"place": "a long bridge (the lattice's own site)", "nearest_neighbours_A": "2 Ta at 2.68, 2 Ta at 3.03", "height_over_the_clean_slab's_outermost_atom_A": 1.97, "most_displaced_atom_of_the_slab": "Ta, by 0.13 Å", "adatom's_Bader_charge_e": -0.77, "adatom's_Hirshfeld_moment_muB": 0.0, "change_in_the_work_function_eV": -0.15, "atoms_around_the_adatom_A": "Au 0.00 0.00 0.00; Ta -1.06 -1.49 -1.95; Ta 1.06 1.49 -1.95; Ta -1.91 1.35 -1.92; Ta 1.91 -1.35 -1.92; Ta 0.00 0.00 -4.09"}, "saddle of the hop": {"energy_over_the_lowest_site_eV": 0.411, "place": "a short bridge", "nearest_neighbours_A": "2 Ta at 2.63", "height_over_the_clean_slab's_outermost_atom_A": 2.08, "most_displaced_atom_of_the_slab": "Ta, by 0.12 Å", "adatom's_Bader_charge_e": -0.74, "adatom's_Hirshfeld_moment_muB": 0.0, "change_in_the_work_function_eV": -0.17, "adatom's_rough_share_of_the_motion_along_the_path": 0.97, "atoms_around_the_adatom_A": "Au 0.00 0.00 0.00; Ta 0.53 -1.49 -2.10; Ta -0.53 1.50 -2.10; Ta -2.44 -1.36 -2.01; Ta 2.44 1.36 -2.01; Ta -3.45 1.40 -2.06; Ta 3.45 -1.40 -2.06"}}, "clean_surface": {"work_function_eV": {"r²SCAN+rVV10": 4.86, "PBEsol": 4.77, "RPBE": 4.53}, "top_layer's_d_band_centre_from_the_Fermi_level_eV": {"r²SCAN+rVV10": {"Ta": 1.22}}}, "free_atom": {"moment_muB": {"r²SCAN+rVV10": 1.0, "PBEsol": 1.0, "RPBE": 1.0}}, "notes_on_the_results": {"doubts": ["For the lowest site and saddle of the hop, the program warned in r²SCAN+rVV10 that it couldn't rule out a lower magnetic state."]}, "run_times": ["r²SCAN+rVV10 relaxation of a bulk metal in the DFT code (1 atoms): 12 s on 8 vCPUs (AMD EPYC).", "r²SCAN+rVV10 relaxation of a clean slab (64 atoms): 2,975 s on 16 vCPUs (AMD EPYC).", "search for sites and paths on the learned potential PET-MAD-S v1.6.0 (65 atoms): 111 s on 8 vCPUs (Intel Xeon).", "r²SCAN+rVV10 single points that steer the search in the DFT code, 2 runs (65 atoms): 11 to 23 s each on one H100.", "search for sites and paths on the learned potential PET-OMAD-S v1.0.0, corrected to the DFT points so far, 3 runs (65 atoms): 54 to 211 s each on 8 vCPUs (AMD EPYC, Intel Xeon).", "r²SCAN+rVV10 points that settle a minimum, and its search for lower states, in the DFT code (65 atoms): 210 s on one H100.", "r²SCAN+rVV10 points that settle a saddle, and its search for lower states, in the DFT code (65 atoms): 247 s on one H100.", "r²SCAN+rVV10 single point of a clean slab, with the search for lower states, in the DFT code (64 atoms): 5,454 s on 16 vCPUs (Intel Xeon).", "r²SCAN+rVV10 states of a free atom in the DFT code (1 atoms): 21 s on 8 vCPUs (AMD EPYC).", "r²SCAN+rVV10 single points for the adatom's vibrations in the DFT code, 2 runs (65 atoms): 28 to 32 s each on one H100.", "PBEsol relaxation of a bulk metal in the DFT code (1 atoms): 8 s on 8 vCPUs (AMD EPYC).", "PBEsol relaxation of a clean slab, 2 runs (64 atoms): 25 to 682 s each on 16 vCPUs (AMD EPYC, Intel Xeon).", "PBEsol single point of a clean slab, with the search for lower states, in the DFT code (64 atoms): 554 s on 16 vCPUs (AMD EPYC).", "PBEsol states of a free atom in the DFT code (1 atoms): 10 s on 8 vCPUs (AMD EPYC).", "PBEsol points that settle a minimum, and its search for lower states, in the DFT code (65 atoms): 36 s on one H100.", "PBEsol points that settle a saddle, and its search for lower states, in the DFT code (65 atoms): 37 s on one H100.", "RPBE relaxation of a bulk metal in the DFT code (1 atoms): 9 s on 8 vCPUs (AMD EPYC).", "RPBE relaxation of a clean slab, 2 runs (64 atoms): 85 to 643 s each on 16 vCPUs (AMD EPYC, Intel Xeon).", "RPBE single point of a clean slab, with the search for lower states, in the DFT code (64 atoms): 611 s on 16 vCPUs (AMD EPYC).", "RPBE states of a free atom in the DFT code (1 atoms): 9 s on 8 vCPUs (AMD EPYC).", "RPBE points that settle a minimum, and its search for lower states, in the DFT code (65 atoms): 43 s on one H100.", "RPBE points that settle a saddle, and its search for lower states, in the DFT code (65 atoms): 45 s on one H100."]}